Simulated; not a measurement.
{"title": "Au dissolved in Mo₃Al", "series": ["Au in intermetallic compounds, on a host atom's site", "Guests in Mo₃Al, on the Al site", "Guests in Mo₃Al, on the Mo site"], "method": "Plane-wave PAW DFT in our DFT code, in a neutral periodic cell of the ideal crystal, of fixed size, at 0 K, with no zero-point energy or spin–orbit coupling. The learned potential PET-MAD-S 1.6 proposed starting structures, and gives none of the values. r²SCAN relaxed them with quicker settings: a 2×2×2 k-mesh, a smearing of 0.2 eV, coarser grids, larger cores for a host's late metals, and plane waves that fade out around 390 eV. r²SCAN's energies are single points at those structures, on a 5×5×5 mesh (interpolated from a coarser one) with that cutoff at 450 eV and a search for lower electronic and magnetic states, and are extrapolated from a smearing of 0.1 eV to none. PBEsol, RPBE and optB86b-vdW gave single points on the coarse mesh, with spin only where r²SCAN has moments and with those structures stretched to each one's own lattice, and take r²SCAN's correction for the mesh.", "definitions": "A solution energy is that of putting one guest atom in the crystal, and is positive where that costs energy. The guest comes from face-centred cubic Au. A removed host atom goes to a reservoir at either of two limits. Each is where the host meets that pure element (body-centred cubic Mo; face-centred cubic Al) or, if that comes first, where the other element's vacancies cost nothing. Each method has its own limits, which are named as in r²SCAN. These are outer bounds, which ignore antisites, the host's other compounds and any that the guest would form. A relaxation volume is by how much the defect would swell a free crystal, from the cell's pressure. The strain energy is roughly what that swelling would take off the solution energy, and hasn't been taken off. A route's highest saddle includes the making of any vacancy, and so is its activation energy in equilibrium, along its easiest direction. Routes and sites that aren't listed aren't compared, and may be lower.", "known_errors": "These solution energies haven't been checked against measurements. In compounds, activation energies were on average 51% off the measured ones, and 9 of 10 were too high. That misses our mark for the values. In tests, a final mesh 1.6 times as dense moved 9 solution energies by 0.03 eV on average (0.9% of their size, and 0.06 eV at most). Cells of twice the size moved 15 solution energies by 0.05 eV on average (1.4% of their size, and 0.19 eV at most). VASP in our DFT code's place moved 9 solution energies by 0.01 eV on average (0.3% of their size, and 0.03 eV at most).", "doubts": ["Some of these results are doubtful; see the notes after them."], "host": {"name": "Mo₃Al", "structure": "Cr₃Si type (A15)", "space_group": "Pm-3n (223)", "r²SCAN lattice constants, Å": [4.947, 4.947, 4.947], "r²SCAN bulk modulus, GPa": 235, "supercell": "128 sites, at least 13.99 Å from their images", "formation energy, eV per atom": {"r²SCAN": -0.26, "PBEsol": -0.24, "RPBE": -0.23, "optB86b-vdW": -0.23}, "r²SCAN mean Bader charges, e": {"Mo": -0.39, "Al": 1.18}, "r²SCAN chemical potentials, in eV from the pure elements'": {"Mo-rich": {"Mo": 0.0, "Al": -1.03}, "Al-rich": {"Mo": -0.34, "Al": 0.0}}}, "sites": {"on the Mo site": {"solution energy, eV": {"against pure Mo": {"r²SCAN": 1.83, "PBEsol": 1.72, "RPBE": 1.73, "optB86b-vdW": 1.73}, "Mo-rich": {"r²SCAN": 1.83, "PBEsol": 1.72, "RPBE": 1.73, "optB86b-vdW": 1.73}, "Al-rich": {"r²SCAN": 1.49, "PBEsol": 1.4, "RPBE": 1.42, "optB86b-vdW": 1.43}}, "agreement": "r²SCAN, PBEsol, RPBE and optB86b-vdW put its value against pure Mo from 1.72 to 1.83 eV, a spread of 6% of r²SCAN's value.", "in r²SCAN": {"guest's nearest atoms' distances, Å": {"Mo": [2.61, 2.61, 3.06, 3.06, 3.06, 3.06, 3.06, 3.06, 3.06, 3.06], "Al": [2.75, 2.75, 2.75, 2.76]}, "guest's Bader charge, e": -1.6, "guest's Bader volume, Å³": 21.8, "guest's moment, μB": 0.0, "relaxation volume, Å³": 3.5, "those distances in the perfect crystal, Å": {"Mo": [2.47, 2.47, 3.03, 3.03, 3.03, 3.03, 3.03, 3.03, 3.03, 3.03], "Al": [2.77, 2.77, 2.77, 2.77]}, "guest's distance from the site, Å": 0.0, "largest move of a host atom, Å": 0.14, "strain energy of the fixed cell, eV": 0.0, "atoms around the guest (x y z from it, Å)": "Mo 2.61 0.00 0.01; Mo -2.61 0.00 0.01; Al -1.23 0.00 -2.46; Al 1.23 2.46 0.00; Al 1.23 -2.46 0.00; Al -1.23 0.00 2.47; Mo 1.27 1.24 -2.49; Mo -1.27 2.49 -1.24; Mo 1.27 -1.24 -2.49; Mo -1.27 2.49 1.24; Mo -1.27 -2.49 1.24; Mo 1.27 -1.24 2.50; Mo -1.27 -2.50 -1.24; Mo 1.27 1.24 2.50"}}, "on the Al site": {"solution energy, eV": {"against pure Al": {"r²SCAN": 1.74, "PBEsol": 1.5, "RPBE": 1.63, "optB86b-vdW": 1.55}, "Mo-rich": {"r²SCAN": 0.72, "PBEsol": 0.55, "RPBE": 0.71, "optB86b-vdW": 0.64}, "Al-rich": {"r²SCAN": 1.74, "PBEsol": 1.5, "RPBE": 1.63, "optB86b-vdW": 1.55}}, "agreement": "r²SCAN, PBEsol, RPBE and optB86b-vdW put its value against pure Al from 1.50 to 1.74 eV, a spread of 14% of r²SCAN's value.", "in r²SCAN": {"guest's nearest atoms' distances, Å": {"Mo": [2.8, 2.8, 2.8, 2.8, 2.8, 2.8, 2.8, 2.8, 2.8, 2.8, 2.8, 2.8]}, "guest's Bader charge, e": -1.25, "guest's Bader volume, Å³": 18.5, "guest's moment, μB": 0.0, "relaxation volume, Å³": 3.5, "those distances in the perfect crystal, Å": {"Mo": [2.77, 2.77, 2.77, 2.77, 2.77, 2.77, 2.77, 2.77, 2.77, 2.77, 2.77, 2.77]}, "guest's distance from the site, Å": 0.0, "largest move of a host atom, Å": 0.03, "strain energy of the fixed cell, eV": 0.0, "atoms around the guest (x y z from it, Å)": "Mo 2.50 1.25 0.00; Mo 1.25 0.00 -2.50; Mo 0.00 -2.50 1.25; Mo -1.25 0.00 2.50; Mo -2.50 1.26 0.00; Mo 2.50 -1.25 0.00; Mo 1.25 0.00 2.50; Mo 0.00 2.50 -1.26; Mo 0.00 2.50 1.25; Mo -2.50 -1.25 0.00; Mo -1.25 0.00 -2.50; Mo 0.00 -2.50 -1.25"}}}, "compared": {"Mo-rich": {"lowest of these sites": {"r²SCAN": "Al site", "PBEsol": "Al site", "RPBE": "Al site", "optB86b-vdW": "Al site"}, "each route's highest saddle over the guest on its lowest site, eV": {"by Mo vacancies": {"r²SCAN": 6.75, "PBEsol": 6.76, "RPBE": 6.15, "optB86b-vdW": 6.43}}}, "Al-rich": {"lowest of these sites": {"r²SCAN": "Mo site", "PBEsol": "Mo site", "RPBE": "Mo site", "optB86b-vdW": "Mo site"}, "each route's highest saddle over the guest on its lowest site, eV": {"by Mo vacancies": {"r²SCAN": 5.29, "PBEsol": 5.28, "RPBE": 4.83, "optB86b-vdW": 5.03}}}}, "notes_on_the_results": {"doubts": ["The route by Mo vacancies has doubts, which its own record lists."]}, "run_times": ["r²SCAN relaxation of the perfect supercell, in our DFT code (128 atoms): 73 s on 16 vCPUs (AMD EPYC).", "r²SCAN single points at the full cutoff, on the fine mesh with a search for lower electronic states, and on the coarse mesh, in our DFT code, 3 runs (128 atoms): 38 to 45 s each on one H100.", "single points in PBEsol, RPBE, optB86b-vdW, in our DFT code, 3 runs (128 atoms): 11 to 12 s each on one H100.", "relaxations of a reference crystal or molecule in each functional, in our DFT code, 8 runs (1 to 8 atoms): 5 to 21 s each on 8 vCPUs (AMD EPYC, Intel Xeon).", "a search for single sites' forms with the learned potential PET-MAD-S 1.6, which only proposes structures, 2 runs (128 atoms): 74 to 127 s each on 4 vCPUs (AMD EPYC, Intel Xeon).", "r²SCAN relaxations of one site, in our DFT code, 2 runs (128 atoms): 129 to 159 s each on 8 vCPUs (AMD EPYC 9755)."]}